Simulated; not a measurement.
{"property": "XPS core-level shifts at a defect", "host": "monoclinic ZrO₂", "formula": "ZrO2", "space_group": "P2_1/c", "defect": "Cu on a site of Zr", "symbol": "Cu_Zr(-1)", "charge": -1, "series": ["Core-level shifts of the host's atoms around a guest on a site of Zr in monoclinic ZrO₂"], "method": "Every value is calculated by DFT, and not measured, in the plane-wave PAW program VASP 6.6.1. The cell has 144 sites, on a lattice from r²SCAN in our DFT code, with one mean-value k-point, a cutoff of 410 eV, a finer grid for the density than usual and the PAW files Cu, O and Zr_sv. The start is the lowest state of this charge in an earlier search of many sites, shapes and spins, in r²SCAN and HSE06. Its relaxation is in the meta-GGA r²SCAN, as a closed shell. That state's bonds, charges and core levels are used to choose at most three atoms, within 5.5 Å of the defect. On that structure, r²SCAN, the screened hybrid HSE06 and the GGA PBEsol give each one's binding energy as the difference of two total energies (ΔSCF), without and with a whole core hole. Its electron leaves the cell, the valence electrons relax, and the atoms and the other core electrons are held. The hole has no spin, and there is no spin–orbit coupling. Such an energy holds a constant of the PAW file, so only its shift is given, from a reference in the same supercell. Our own code aligns each cell with the perfect one by its far atoms' core levels, and takes out the potential of a charged defect's images, as Kumagai and Oba's point charges (Phys. Rev. B 89, 195205) in the crystal's calculated static permittivity. Bader charges are from critic2, with the smooth valence density summed in the whole density's basins, so they can differ from all-electron ones. The warm-ups start from neutral atoms' density, which in a charged cell draws a harmless warning from VASP's mixer (BRMIX).", "definitions": "A positive shift is to a higher binding energy. It's that between two peaks of one sample, with one Fermi level, in the limit of few defects. A defect that moves the Fermi level also moves all the peaks together, which isn't counted. A charged defect's own potential is counted, with no screening by free carriers or by a nearby defect of the other sign. The initial-state part is from the Kohn–Sham core level in the ground state, and the screening part is the rest, which is negative where the electrons screen the hole better than at the reference. The final state is the one that an SCF with a closed shell reached, and there are no satellites, widths or intensities. Few atoms lie beside a dilute defect, so a shift doesn't show that its peak could be seen. A small v is a vacancy.", "lab_check": "This method missed its lab check, whose mark was a mean miss of 25%. On 36 shifts of a host's atom with one or two known bonds changed, r²SCAN's mean miss was 0.63 eV, or 56% of the measured shifts' mean size (59% in HSE06 and 52% in PBEsol). Of the 34 that were measured at 0.3 eV or more, it gave 33 the right sign and 1 almost no shift, but it gave the smaller shift of Si–H in silicon the wrong sign. All are lines of O, C, Si, Ge or As, so no metal's line was checked, and none was measured at a lone defect in a bulk crystal. They are of the same bond at a surface, at an interface or in a film, where its strain, screening and charge differ. Our shift was too large in 13 of the 14 where our defect was charged (mostly O–H), and too small in 15 of the 22 where it was neutral. On 6 shifts between two forms of a guest, mostly in heavily doped or implanted samples, r²SCAN's mean miss was 2.55 eV (89%), with every sign right. Most of that miss is from two shifts in SiO₂ between forms of opposite charge, which it made about 2.5 times too large.", "known_error": "In our tests in r²SCAN, a cell about twice as large moved 35 shifts at 16 charged defects by a mean 0.02 eV (1.5% of their mean size) and at most 0.08, and 12 shifts at 6 neutral ones by a mean 0.04 eV (6%) and at most 0.15, at a deep defect in silicon. A cutoff of 600 eV with harder PAW files for the light elements moved 20 shifts by a mean 0.01 eV (0.7%). Like atoms' core levels in the perfect cells differ by up to 0.04 eV, and mostly by under 0.01, so a shift of under 0.1 eV means little. Searching 47 defects again, with three times the random moves, found a state that was over 0.1 eV lower at 5 of their 154 stable charges (3%), all in oxides.", "notes": ["In the search for starts, another spin was too close to this closed shell to tell which is lower."], "lines": [{"line": "Cu 2p", "atom": "Cu1", "which": "the defect's own Cu", "neighbours_in_r²SCAN": "4 O at 1.82 to 1.91 Å", "Bader_charge_in_r²SCAN_e": 1.28, "against": "the line of Cu_Zr(-3) in the same crystal", "no_value": {"r²SCAN": "With the core hole, the far atoms feel about half of the usual charge or less, by a rough test of ours. So unless a filled defect level is only polarised, the valence band may have given the defect much of an electron, leaving a hole spread over the cell, whose energy this cell can't give."}}, {"line": "O 1s", "atom": "O2", "which": "the O whose bonds the defect changes most, or one of several such, which is on or near a site of its own, 1.8 Å from the nearest part of the defect", "neighbours_in_r²SCAN": "1 Cu at 1.82 Å and 2 Zr at 2.06 to 2.19 Å", "Bader_charge_in_r²SCAN_e": -1.14, "against": "the line of O on the same kind of site in the perfect crystal", "note": "With the hole the lowest empty level lies only 0.16 eV in PBEsol above the highest filled one, at this k-point. So some charge may have fallen towards that hole, or another final state may lie close by, and this shift is less sure.", "shift_eV": {"r²SCAN": -0.17, "HSE06": -0.1, "PBEsol": -0.16}, "shift_from_the_mean_line_of_all_its_sites_eV": {"r²SCAN": -0.39, "HSE06": -0.35, "PBEsol": -0.38}, "agreement_between_methods": "The three methods don't settle the sign, as at least one is within 0.1 eV of zero. They span 0.07 eV, or 49% of their mean size.", "parts_in_r²SCAN_eV": {"initial_state": 0.33, "screening": -0.5}, "alignment_and_images_included_in_r²SCAN_eV": -0.25, "reference_sites_in_r²SCAN": [{"share": 0.5, "neighbours": "4 Zr at 2.15 to 2.27 Å", "Bader_charge_e": -1.36, "shift_from_the_mean_eV": 0.22}, {"is_this_atom's": true, "share": 0.5, "neighbours": "3 Zr at 2.05 to 2.16 Å", "Bader_charge_e": -1.3, "shift_from_the_mean_eV": -0.22}]}, {"line": "O 1s", "atom": "O10", "which": "of the O at and around the defect, the one with the largest initial-state shift, which is on or near a site of its own, 3.1 Å from the nearest part of the defect", "neighbours_in_r²SCAN": "3 Zr at 2.04 to 2.18 Å", "Bader_charge_in_r²SCAN_e": -1.31, "against": "the line of O on the same kind of site in the perfect crystal", "shift_eV": {"r²SCAN": -0.91, "HSE06": -0.97, "PBEsol": -0.89}, "shift_from_the_mean_line_of_all_its_sites_eV": {"r²SCAN": -0.69, "HSE06": -0.72, "PBEsol": -0.67}, "agreement_between_methods": "The three methods agree on the sign. They span 0.08 eV, or 9% of their mean size.", "parts_in_r²SCAN_eV": {"initial_state": -0.84, "screening": -0.07}, "alignment_and_images_included_in_r²SCAN_eV": -0.25, "reference_sites_in_r²SCAN": [{"is_this_atom's": true, "share": 0.5, "neighbours": "4 Zr at 2.15 to 2.27 Å", "Bader_charge_e": -1.36, "shift_from_the_mean_eV": 0.22}, {"share": 0.5, "neighbours": "3 Zr at 2.05 to 2.16 Å", "Bader_charge_e": -1.3, "shift_from_the_mean_eV": -0.22}]}], "structure_in_r²SCAN": {"shape": "One Cu lies 0.78 Å from a 7-fold site of Zr, with 4 O at 1.82 to 1.91 Å.", "largest_force_eV_per_Å": 0.03, "triplet_above_the_closed_shell_at_this_structure_and_k_point_eV": 0.96, "nearest_and_most_shifted_atoms": {"columns": "atom, x, y and z (Å from the defect's middle), Bader charge (e), and initial-state shift (eV; Cu 2p, O 1s and Zr 3d) from its own site in the perfect crystal, or for one of the defect's own atoms from its reference", "rows": ["Cu1 0.000 0.000 0.000 +1.28 +6.53", "O2 0.860 -1.607 0.023 -1.14 +0.33", "O3 1.399 0.894 0.830 -1.14 +0.39", "O4 -0.936 1.461 -0.687 -1.22 +0.32", "O5 -1.347 -1.014 -0.904 -1.21 +0.57", "O6 0.406 -0.734 2.784 -1.23 -0.70", "Zr7 0.129 -2.260 -1.936 +2.66 -0.11", "O8 -1.534 1.625 1.996 -1.29 -0.63", "O9 1.298 -0.708 -2.622 -1.31 -0.07", "O10 -2.081 -1.290 1.838 -1.31 -0.84", "O11 1.850 1.922 -1.673 -1.31 -0.11", "Zr12 -2.130 0.409 -2.356 +2.66 -0.10", "Zr13 2.036 0.318 2.865 +2.66 -0.32", "Zr14 0.113 3.016 -1.934 +2.66 -0.15", "Zr15 -2.534 2.534 0.348 +2.67 -0.23", "Zr16 2.572 2.542 0.261 +2.65 -0.10", "Zr17 -0.777 -2.204 3.326 +2.65 -0.51", "Zr18 -2.929 0.359 2.892 +2.68 -0.34"]}, "references": {"Cu_Zr(-3)": "One Cu lies 0.78 Å from a 7-fold site of Zr, with 4 O at 1.94 to 2.51 Å."}, "primitive_cell_Å": ["5.1534 0.0000 -0.0098", "0.0000 5.2249 0.0000", "-0.8617 0.0000 5.2606"], "supercell_matrix": [[-1, -2, -1], [1, -2, 1], [-2, 1, 1]], "nearest_image_Å": 12.5}, "run_times": ["r²SCAN relaxation in VASP, with core levels and a triplet's single point, 2 runs (144 atoms): 3,007 to 5,000 s each on 16 vCPUs (AMD EPYC, Intel Xeon).", "r²SCAN relaxation of the perfect cell in VASP, with core levels (144 atoms): 244 s on 16 vCPUs (Intel Xeon).", "r²SCAN single point in VASP, and its Bader charges in critic2, 3 runs (144 atoms): 422 to 491 s each on 16 vCPUs (AMD EPYC).", "r²SCAN single points without a core hole and with each, in VASP, from a semilocal warm-up, 3 runs (144 atoms): 432 to 1,085 s each on 16 vCPUs (Intel Xeon).", "HSE06 single point without a core hole, in VASP, from a semilocal warm-up, 2 runs (144 atoms): 681 to 1,137 s each on 16 vCPUs (Intel Xeon).", "HSE06 single point with a core hole, in VASP, from a semilocal warm-up, 4 runs (144 atoms): 809 to 2,226 s each on 16 vCPUs (AMD EPYC).", "PBEsol single points without a core hole and with each, in VASP, from a semilocal warm-up, 2 runs (144 atoms): 347 to 804 s each on 16 vCPUs (AMD EPYC, Intel Xeon).", "PBEsol single point without a core hole, in VASP, from a semilocal warm-up (144 atoms): 203 s on 16 vCPUs (AMD EPYC)."]}